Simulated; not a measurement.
{"formula": "MnNi4Sb", "space_group": "C2/m", "property": "magnetic moments under pressure", "method": {"name": "r²SCAN, from cells of slightly less and more volume with the shape and atoms relaxed, at 0 K", "program": "dft", "known_error": "In our tests of r²SCAN on three strongly magnetic metals, the net moment's fall with pressure was within 12% of the measured one in two of them, but three times too small in YFe₂, and in 29 crystals whose d ln m/d ln V was 1 or more, another meta-GGA found no magnetic order in half, and typically differed by a factor of two in the rest."}, "notes": ["The values leave out spin–orbit coupling.", "The remaining notes are on the crystal's structure and ground state.", "r²SCAN can give a metal moments that are too large, or that the real one lacks, and can choose the wrong order."], "values": {"log_moment_slope_with_log_volume": 0.9, "hydrostatic_bulk_modulus_GPa": 166}, "structure": {"cell": {"a": 8.127, "b": 3.558, "c": 5.444, "beta": 108.17}, "sites": [["Mn", "2a", 0, 0, 0], ["Ni", "4i", 0.3307, 0, 0.1528], ["Ni", "4i", 0.3331, 0, 0.682], ["Sb", "2c", 0, 0, 0.5]], "relaxed_in": "r²SCAN", "starting_structure": "a calculated one from the Alexandria database"}, "ground_state": {"method": "r²SCAN", "program": "dft", "energy_above_hull_meV_per_atom": 104, "magnetic_order": "antiferromagnetic"}, "notes_on_the_results": {"notes": ["With 2% less and more volume (steps of 0.02 in ln V), and the shape and atoms relaxed, in the same magnetic order, the pressure changes by +3.49 and −3.15 GPa, which is a bulk modulus of 166 GPa. Each 1% of volume changes a by 0.30%, b by 0.31% and c by 0.40%, and the angles too.", "The integral of the spin density's size, which is 0.89 μB per atom, changes by −1.78% when squeezed and by +1.81% when stretched, so d ln m/d ln V is 0.90."]}, "run_times": {"this_property": ["r²SCAN relaxation in a fixed cell, 9 runs (12 atoms, 560 k-points, spin-polarised): from 25 s to 1.7 min (both of those: 3 steps) on 16 vCPUs, summing to 8.0 min."]}}